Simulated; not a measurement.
{"formula": "ScMnRuSi2", "space_group": "I-4m2", "property": "magnetic ground state among collinear orders", "method": {"name": "r²SCAN", "program": "dft", "known_error": "On metals of V to Ni other than oxides and halides in our tests, it told rightly whether a magnet has a net moment or is an antiferromagnet in 82 of 96, made strong magnets' net moments 14% too large on average, and gave moments to 13 of 22 that have no magnetic order. Its competing phases and elements may have used any of our builds. Put on one zero, their energies agreed within 0.13 meV per atom in nine of ten, but about one magnetic run in fifty ended in another state."}, "notes": ["The moments are spins alone, and a site's is that within a sphere whose radius is about 0.4 of its atom's shortest bond.", "The polarisation is averaged over about 0.1 eV.", "Moments that are too large can reverse the polarisation's sign, as they do in iron.", "In our tests r²SCAN made most magnetic metals' net moments too large, a few by over half. A weak moment can be several times too large, and even a large one may not be real."], "caution": "Some of these results are doubtful; see the notes after them.", "values": {"magnetic_order": "ferromagnetic", "kind_of_order_is_decided_in_this_method": true, "net_moment_μB_per_formula_unit": 2.83, "magnetisation_T": 0.43, "site_moments_μB": {"Sc": -0.11, "Mn": 2.94, "Ru": 0.09, "Si": -0.05}, "spin_polarisation_at_fermi_level_percent": 44, "list_of_orders": [{"order": "parallel spins", "energy_meV_per_magnetic_atom": 0}, {"order": "spins opposed in none of the Mn–Mn pairs at 3.88 Å and half at 5.78 Å", "energy_meV_per_magnetic_atom": 28}, {"order": "spins opposed in none of the Mn–Mn pairs at 3.88 Å and all at 5.78 Å", "energy_meV_per_magnetic_atom": 84}, {"order": "spins opposed in half of the Mn–Mn pairs at 3.88 Å and half at 5.78 Å", "energy_meV_per_magnetic_atom": 112}, {"order": "spins opposed in all of the Mn–Mn pairs at 3.88 Å and half at 5.78 Å", "energy_meV_per_magnetic_atom": 158}]}, "structure": {"cell": {"a": 3.88, "c": 10.178}, "sites": [["Sc", "2a", 0, 0, 0], ["Mn", "2c", 0, 0.5, 0.25], ["Ru", "2d", 0, 0.5, 0.75], ["Si", "4e", 0, 0, 0.3848]], "relaxed_in": "r²SCAN", "starting_structure": "a calculated one from the Alexandria database"}, "ground_state": {"method": "r²SCAN", "program": "dft", "energy_above_hull_meV_per_atom": 18}, "notes_on_the_results": {"notes": ["By their coarse meshes of k-points, the list's energies can be several meV off.", "This is the lowest state found from six collinear starts. The list's distances and energies, per Mn, are from rougher runs with fewer k-points, on the structure relaxed from parallel spins. With the two compared states relaxed and with the full k-points, the best other state of short period (spins opposed in none of the pairs at 3.88 Å and all at 5.78 Å) lies 82 meV per Mn higher. An order that turns over less often, as with two layers up and two down, or unevenly, as with one spin in four, lies closer to parallel spins, at +29 meV per Mn with the full k-points, but isn't counted as the best other state. The list leaves out the state without moments, which lies at +1280."]}}